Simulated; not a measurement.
{"material": "amorphous AlGaO₃ on monolayer WS₂", "family": "amorphous insulators on monolayer channels", "design": {"channel": "WS2", "host": "Al", "guest": "Ga", "share": 0.5, "nitrogen": 0}, "what": "one cell of amorphous AlGaO₃", "formula": "Al25Ga25O75", "method": "Quenched from the melt with the learned potential PET-MAD, which also gave the vibrations, and relaxed with its cell in r²SCAN (our DFT code). The gap with vibrations is from one snapshot, so its difference from the gap at rest is noisy. A gap is at Γ. It passes over one filled level for every 20 anions, and up to as many empty ones that are spread over fewer than ten atoms. The optical permittivity is from r²SCAN in VASP.", "check_against_measurements": {"summary": "This method failed its check, against 20 barriers for holes by photoemission on MoS₂ and WS₂ of one or more layers. A change of insulator was 1.31 eV off (root mean square), where 0.5 was allowed and predicting no change gives 1.28. The values were 1.0 eV off, and the worst, one each of TiO₂ and ZnO, 2.5 eV. Three changes of channel on silica were 0.95 eV off, against 0.57. Six conduction edges by internal photoemission were from 0.4 eV too low to 1.4 eV too high. These figures are from before hydrogen was tethered to the anions in the melt. The channel's gap, which the barrier for electrons subtracts, is unchecked, as are the density, the permittivity and the bonds.", "properties": {}}, "caveats": ["By our own rule, a cell is partly crystallised if its cations' strongest Bragg peak is over half a perfect crystal's. Glassy ones have 0.15 to 0.4 of it, and some lie between.", "The hybrid's gaps of these glasses can miss those of real films by about 2 eV either way. Silica's is 9.9 eV against a measured 8.9 (Afanas'ev and Stesmans, 2000)."], "quench_ps": 14.7, "partly_crystallised": false, "density_g_cm3": 3.503, "optical_permittivity_zz": 2.712, "gap_ev": {"r2scan": 3.258, "hse06": 4.384, "dielectric_dependent_pbe0": 6.306, "dielectric_dependent_pbe0_with_vibrations": 6.24}, "cations": {"Al": {"anions_around": 4.12, "median_bond_angstrom": 1.776}, "Ga": {"anions_around": 4.32, "median_bond_angstrom": 1.88}}, "largest_force_left_ev_angstrom": 0.044, "structure_from_learned_potential": {"lattice_angstrom": [[11.979, 0.0, 0.0], [0.0, 11.979, 0.0], [0.0, 0.0, 11.979]], "sites_fractional": [["Al", 0.5326, 0.1064, 0.3544], ["O", 0.6945, 0.2277, 0.8125], ["O", 0.623, 0.5742, 0.8127], ["O", 0.6214, 0.1132, 0.4734], ["Al", 0.5673, 0.6931, 0.7563], ["O", 0.0408, 0.7943, 0.2441], ["O", 0.7933, 0.2609, 0.5467], ["Al", 0.5424, 0.5835, 0.1731], ["O", 0.8392, 0.0567, 0.4294], ["Ga", 0.6542, 0.1292, 0.9188], ["Ga", 0.3147, 0.5846, 0.7198], ["O", 0.0495, 0.6936, 0.4603], ["O", 0.2418, 0.1816, 0.2417], ["Al", 0.5373, 0.2912, 0.1441], ["O", 0.1794, 0.3579, 0.8394], ["Ga", 0.1609, 0.942, 0.6058], ["O", 0.8517, 0.8352, 0.5506], ["O", 0.8588, 0.9039, 0.8082], ["O", 0.2417, 0.6498, 0.5987], ["O", 0.6314, 0.9875, 0.8444], ["O", 0.0519, 0.1204, 0.0967], ["Al", 0.9843, 0.0498, 0.4391], ["O", 0.1771, 0.9167, 0.045], ["Ga", 0.3342, 0.9202, 0.0361], ["O", 0.3957, 0.5914, 0.1778], ["Al", 0.9394, 0.2976, 0.5358], ["O", 0.6757, 0.4513, 0.3736], ["O", 0.732, 0.2305, 0.3067], ["Ga", 0.7874, 0.2488, 0.1588], ["O", 0.2508, 0.4303, 0.2136], ["Al", 0.7237, 0.9193, 0.7503], ["Ga", 0.9785, 0.6721, 0.3243], ["O", 0.8107, 0.1094, 0.9581], ["Al", 0.9717, 0.3944, 0.2827], ["Al", 0.1052, 0.8993, 0.3307], ["O", 0.3092, 0.51, 0.0058], ["Ga", 0.0586, 0.6554, 0.812], ["Al", 0.2531, 0.3892, 0.548], ["O", 0.931, 0.8908, 0.0604], ["O", 0.33, 0.4385, 0.6761], ["Al", 0.56, 0.9835, 0.5412], ["Ga", 0.0296, 0.374, 0.7916], ["Ga", 0.7034, 0.5848, 0.938], ["O", 0.4344, 0.6792, 0.6826], ["O", 0.0188, 0.6477, 0.6646], ["Al", 0.1513, 0.1579, 0.584], ["O", 0.2218, 0.0638, 0.5009], ["Al", 0.0959, 0.1548, 0.2306], ["O", 0.1332, 0.4633, 0.5211], ["Ga", 0.7501, 0.3349, 0.4166], ["O", 0.0473, 0.0398, 0.3067], ["O", 0.0567, 0.8652, 0.6938], ["O", 0.1686, 0.6705, 0.1015], ["O", 0.8976, 0.3549, 0.158], ["Ga", 0.0701, 0.8026, 0.0787], ["O", 0.627, 0.0332, 0.2618], ["Ga", 0.4908, 0.9281, 0.802], ["O", 0.3832, 0.2248, 0.8186], ["Al", 0.2933, 0.3132, 0.7561], ["O", 0.6125, 0.8637, 0.4634], ["O", 0.0298, 0.0402, 0.9043], ["O", 0.9815, 0.3467, 0.6591], ["Al", 0.3534, 0.7419, 0.5669], ["O", 0.3966, 0.7848, 0.0381], ["Al", 0.7593, 0.0832, 0.307], ["O", 0.9071, 0.3747, 0.4117], ["Ga", 0.7626, 0.1125, 0.5665], ["Al", 0.5947, 0.7764, 0.9929], ["O", 0.0243, 0.1774, 0.5055], ["O", 0.4468, 0.0136, 0.4292], ["O", 0.6039, 0.6528, 0.2853], ["O", 0.4756, 0.9419, 0.6542], ["O", 0.9367, 0.3065, 0.8967], ["O", 0.8363, 0.6428, 0.3316], ["O", 0.2456, 0.9061, 0.3248], ["O", 0.5216, 0.1179, 0.0014], ["O", 0.3981, 0.0116, 0.1468], ["O", 0.0801, 0.4469, 0.05], ["O", 0.0206, 0.5124, 0.8609], ["O", 0.74, 0.7439, 0.9421], ["O", 0.3765, 0.9821, 0.8921], ["Ga", 0.9288, 0.4236, 0.0074], ["Ga", 0.872, 0.8167, 0.9352], ["O", 0.6175, 0.8907, 0.0731], ["Ga", 0.1761, 0.4849, 0.9288], ["Ga", 0.9153, 0.0464, 0.0511], ["Ga", 0.986, 0.9993, 0.7623], ["O", 0.0783, 0.2923, 0.2888], ["O", 0.8415, 0.1005, 0.183], ["O", 0.8107, 0.5113, 0.0064], ["Ga", 0.9846, 0.7833, 0.5798], ["Ga", 0.7152, 0.783, 0.551], ["O", 0.2849, 0.8703, 0.5578], ["O", 0.6585, 0.6533, 0.494], ["O", 0.5253, 0.436, 0.164], ["O", 0.4792, 0.1942, 0.2473], ["O", 0.2133, 0.6129, 0.8335], ["O", 0.6696, 0.7865, 0.6996], ["O", 0.2242, 0.2696, 0.633], ["O", 0.6944, 0.9933, 0.6265], ["O", 0.395, 0.2935, 0.0885], ["Al", 0.353, 0.1593, 0.1505], ["Al", 0.3896, 0.1294, 0.9219], ["O", 0.0319, 0.5312, 0.2697], ["O", 0.6626, 0.2577, 0.0794], ["Ga", 0.5473, 0.734, 0.4056], ["O", 0.0496, 0.9192, 0.4762], ["Al", 0.3737, 0.4422, 0.1268], ["O", 0.4061, 0.7224, 0.4373], ["Al", 0.111, 0.5984, 0.5548], ["Al", 0.7119, 0.589, 0.3716], ["Ga", 0.8421, 0.2008, 0.8275], ["Al", 0.2277, 0.3179, 0.3064], ["O", 0.012, 0.7424, 0.9312], ["O", 0.8839, 0.1096, 0.7056], ["O", 0.3005, 0.3337, 0.426], ["O", 0.5231, 0.7872, 0.862], ["O", 0.2707, 0.1249, 0.0141], ["Al", 0.3113, 0.964, 0.4383], ["O", 0.1195, 0.0655, 0.6926], ["Ga", 0.3212, 0.6609, 0.0653], ["O", 0.5909, 0.6361, 0.0458], ["Ga", 0.5529, 0.0093, 0.1258], ["Al", 0.14, 0.0567, 0.9968], ["Ga", 0.1415, 0.5292, 0.1643]]}, "structure_after_r2scan": {"lattice_angstrom": [[12.116, -0.016, -0.281], [-0.016, 11.926, -0.062], [-0.281, -0.062, 11.874]], "sites_fractional": [["Al", 0.5306, 0.1035, 0.3567], ["O", 0.6898, 0.2297, 0.8135], ["O", 0.6261, 0.5744, 0.8123], ["O", 0.6171, 0.1166, 0.4796], ["Al", 0.5704, 0.6955, 0.7589], ["O", 0.0396, 0.7915, 0.2414], ["O", 0.7947, 0.2621, 0.5401], ["Al", 0.546, 0.5817, 0.171], ["O", 0.8341, 0.0547, 0.4281], ["Ga", 0.6497, 0.1429, 0.9289], ["Ga", 0.3155, 0.5897, 0.7267], ["O", 0.0503, 0.6957, 0.4561], ["O", 0.2456, 0.1805, 0.2443], ["Al", 0.5363, 0.287, 0.1423], ["O", 0.1754, 0.3546, 0.8382], ["Ga", 0.1592, 0.9424, 0.6087], ["O", 0.8515, 0.8346, 0.5461], ["O", 0.857, 0.9089, 0.8087], ["O", 0.2415, 0.6553, 0.6031], ["O", 0.6328, 0.9944, 0.8527], ["O", 0.0537, 0.1193, 0.1005], ["Al", 0.9779, 0.0479, 0.4369], ["O", 0.175, 0.9164, 0.0437], ["Ga", 0.3291, 0.9162, 0.031], ["O", 0.4017, 0.591, 0.1753], ["Al", 0.9379, 0.2971, 0.5301], ["O", 0.6773, 0.455, 0.3716], ["O", 0.73, 0.2292, 0.2956], ["Ga", 0.789, 0.2394, 0.1475], ["O", 0.2557, 0.4308, 0.2162], ["Al", 0.7191, 0.9257, 0.7573], ["Ga", 0.9768, 0.6689, 0.3181], ["O", 0.8127, 0.1246, 0.9678], ["Al", 0.9757, 0.3893, 0.279], ["Al", 0.1012, 0.8981, 0.3324], ["O", 0.3076, 0.5047, 0.0051], ["Ga", 0.0622, 0.6564, 0.8091], ["Al", 0.2573, 0.3919, 0.5479], ["O", 0.9356, 0.8913, 0.059], ["O", 0.3283, 0.442, 0.6837], ["Al", 0.5576, 0.9854, 0.5459], ["Ga", 0.0263, 0.3747, 0.7855], ["Ga", 0.709, 0.5811, 0.9401], ["O", 0.4346, 0.6821, 0.6884], ["O", 0.0225, 0.6467, 0.6589], ["Al", 0.1482, 0.1595, 0.5845], ["O", 0.2196, 0.0658, 0.5049], ["Al", 0.1008, 0.1528, 0.2368], ["O", 0.1433, 0.4688, 0.5068], ["Ga", 0.7506, 0.3352, 0.407], ["O", 0.0438, 0.0397, 0.3077], ["O", 0.055, 0.8664, 0.6945], ["O", 0.1688, 0.6668, 0.1035], ["O", 0.9017, 0.3431, 0.1519], ["Ga", 0.073, 0.8007, 0.0788], ["O", 0.6223, 0.0301, 0.2656], ["Ga", 0.4932, 0.9296, 0.8091], ["O", 0.3786, 0.2239, 0.8199], ["Al", 0.2895, 0.3158, 0.7587], ["O", 0.6063, 0.8647, 0.4676], ["O", 0.0253, 0.044, 0.9037], ["O", 0.9894, 0.3648, 0.6443], ["Al", 0.3528, 0.7445, 0.5704], ["O", 0.3853, 0.7796, 0.0261], ["Al", 0.7563, 0.0809, 0.3013], ["O", 0.9066, 0.3692, 0.4018], ["Ga", 0.7605, 0.1138, 0.5655], ["Al", 0.612, 0.7741, 0.9964], ["O", 0.0199, 0.1756, 0.5047], ["O", 0.4426, 0.016, 0.4319], ["O", 0.6026, 0.6564, 0.287], ["O", 0.4788, 0.9428, 0.6588], ["O", 0.9356, 0.3084, 0.8872], ["O", 0.8362, 0.6422, 0.329], ["O", 0.2394, 0.9093, 0.3274], ["O", 0.5157, 0.1151, 0.0034], ["O", 0.3961, 0.0074, 0.1461], ["O", 0.0822, 0.441, 0.0502], ["O", 0.0239, 0.5141, 0.8577], ["O", 0.7495, 0.7412, 0.9468], ["O", 0.3736, 0.9788, 0.8894], ["Ga", 0.9325, 0.4165, 0.0065], ["Ga", 0.8776, 0.8162, 0.9309], ["O", 0.6197, 0.8878, 0.0813], ["Ga", 0.1729, 0.4824, 0.9286], ["Ga", 0.9176, 0.0457, 0.0524], ["Ga", 0.9841, 0.0015, 0.7591], ["O", 0.086, 0.2925, 0.2923], ["O", 0.8389, 0.0916, 0.1825], ["O", 0.8168, 0.506, 0.0076], ["Ga", 0.9838, 0.782, 0.5755], ["Ga", 0.7148, 0.7894, 0.5562], ["O", 0.2829, 0.8729, 0.5615], ["O", 0.6628, 0.6555, 0.4968], ["O", 0.5278, 0.4331, 0.1616], ["O", 0.4808, 0.1927, 0.2474], ["O", 0.2142, 0.6155, 0.8368], ["O", 0.6703, 0.7898, 0.7044], ["O", 0.2214, 0.2738, 0.6306], ["O", 0.695, 0.9948, 0.6295], ["O", 0.3919, 0.2911, 0.0896], ["Al", 0.3518, 0.1568, 0.1516], ["Al", 0.3831, 0.1265, 0.9214], ["O", 0.0301, 0.5283, 0.2645], ["O", 0.6576, 0.2536, 0.0715], ["Ga", 0.5444, 0.7308, 0.4094], ["O", 0.046, 0.9189, 0.4759], ["Al", 0.3749, 0.4404, 0.1286], ["O", 0.4061, 0.7219, 0.4427], ["Al", 0.1139, 0.5999, 0.551], ["Al", 0.7139, 0.5934, 0.3731], ["Ga", 0.8358, 0.2, 0.8282], ["Al", 0.2348, 0.3189, 0.3094], ["O", 0.0143, 0.7423, 0.9283], ["O", 0.881, 0.1146, 0.7043], ["O", 0.3113, 0.3341, 0.4308], ["O", 0.5327, 0.7892, 0.8676], ["O", 0.2679, 0.1222, 0.0123], ["Al", 0.308, 0.9681, 0.4432], ["O", 0.1154, 0.0682, 0.6926], ["Ga", 0.3175, 0.6569, 0.0636], ["O", 0.6013, 0.6337, 0.0478], ["Ga", 0.5475, 0.0044, 0.1257], ["Al", 0.1365, 0.0569, 0.9987], ["Ga", 0.1429, 0.5268, 0.1673]]}, "run_times": ["r²SCAN and HSE06 on the channel in our DFT code, 2 runs (3 to 12 atoms): 22 to 28 s each on 16 vCPUs (AMD EPYC, Intel Xeon).", "melt, quench and vibrations of the glass with PET-MAD, 6 runs (125 atoms): 2,563 to 3,198 s each on 4 vCPUs (AMD EPYC).", "r²SCAN relaxation of the glass in our DFT code, 6 runs (125 atoms): 83 to 258 s each on 16 vCPUs (AMD EPYC).", "levels of the glass in our DFT code, once with HSE06 and twice with dielectric-dependent PBE0, 6 runs (125 atoms): 264 to 330 s each on 16 vCPUs (AMD EPYC).", "melt and quench of the film with PET-MAD, 16 runs (147 atoms): 2,239 to 4,071 s each on 4 vCPUs (AMD EPYC).", "relaxation of the sheet on the film with PET-MAD and D3, 16 runs (183 atoms): 421 to 1,337 s each on 4 vCPUs (AMD EPYC).", "r²SCAN+rVV10 relaxation of the stack in our DFT code, 16 runs (183 atoms): 69 to 133 s each on 16 vCPUs (AMD EPYC, Intel Xeon)."]}